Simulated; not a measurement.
{"formula": "C14H24F4N4Ti", "space_group": "P-1", "property": "band gap", "method": {"name": "HSE06, without phonons or spin–orbit coupling, but for the values that name the coupling", "program": "dft", "known_error": ""}, "notes": ["Coordinates of k are in the reciprocal axes of the conventional cell."], "structure": {"cell": {"a": 7.898, "b": 8.205, "c": 7.924, "alpha": 115.83, "beta": 98.64, "gamma": 113.68}, "sites": [["N", "2i", 0.353, 0.4898, 0.1859], ["N", "2i", 0.486, 0.3324, 0.2505], ["H", "2i", 0.0478, 0.2686, 0.6114], ["H", "2i", 0.059, 0.4013, 0.0548], ["H", "2i", 0.1167, 0.5323, 0.6892], ["H", "2i", 0.0915, 0.3531, 0.4444], ["H", "2i", 0.1878, 0.0854, 0.6548], ["H", "2i", 0.2222, 0.6759, 0.2504], ["H", "2i", 0.2359, 0.5763, 0.0077], ["H", "2i", 0.372, 0.0454, 0.2299], ["H", "2i", 0.4103, 0.1642, 0.8356], ["H", "2i", 0.3758, 0.0516, 0.576], ["H", "2i", 0.4054, 0.8736, 0.8212], ["H", "2i", 0.3886, 0.7451, 0.568], ["Ti", "1a", 0, 0, 0], ["C", "2i", 0.1418, 0.4036, 0.6042], ["C", "2i", 0.2089, 0.5389, 0.1209], ["C", "2i", 0.305, 0.3051, 0.172], ["C", "2i", 0.3493, 0.1572, 0.6976], ["C", "2i", 0.3555, 0.4717, 0.6907], ["C", "2i", 0.4408, 0.3707, 0.7313], ["C", "2i", 0.517, 0.1791, 0.2731], ["F", "2i", 0.049, 0.9573, 0.2084], ["F", "2i", 0.1222, 0.8555, 0.882]], "relaxed_in": "r²SCAN+rVV10", "starting_structure": "a measured one from the Crystallography Open Database"}, "values": {"band_gap_eV": 3.51, "gap_type": "direct", "valence_top_at": "zone-boundary point k = (0.5, 0, −0.5)", "conduction_bottom_at": "zone-boundary point k = (0.5, 0, −0.5)", "least_direct_gap_eV": 3.51, "band_gap_with_spin_orbit_eV": 3.51}, "ground_state": {"method": "r²SCAN+rVV10", "program": "dft", "energy_above_hull_meV_per_atom": 143, "band_gap_eV": 2.56, "magnetic_order": "none"}, "notes_on_the_results": {"notes": ["The valence bands are as high at the zone-boundary point k = (0, 0, 0.5), to within 0.01 eV.", "The conduction bands are as low at the zone-boundary point k = (0.5, 0, 0), to within 0.01 eV.", "Spin–orbit coupling doesn't change the gap in r²SCAN on this structure, and so is taken not to change HSE06's.", "The remaining notes are on the crystal's structure and ground state.", "Its volume ends 7% smaller than in the measured structure from which it began. The calculation leaves out thermal and zero-point expansion."]}, "run_times": {"this_property": ["HSE06 single point with band energies (47 atoms, 3×3×3 k-mesh, bands at 9 k-points): 24 s on 16 vCPUs (AMD EPYC).", "r²SCAN single point, 2 runs (47 atoms): 16 s (120 k-points) and 17 s (3×3×3 k-mesh) on 16 vCPUs.", "r²SCAN single point with band energies, 2 runs (47 atoms, 3×3×3 k-mesh): 11 s (bands at 126 k-points) and 12 s (bands at 53 k-points) on 16 vCPUs (AMD EPYC).", "r²SCAN+SOC single point with band energies (47 atoms, 3×3×3 k-mesh, with a search for the band edges over many further k-points): 21 s on 16 vCPUs (AMD EPYC).", "Together these used 27 vCPU-minutes.", "Of these, the runs added for a study of the band edges with spin–orbit coupling (methods run: r²SCAN, r²SCAN+SOC) used 21 vCPU-minutes.", "A calculation may also rest on runs that weren't added for it."]}}